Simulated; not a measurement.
{"series": "Grain boundaries in Au (fcc): symmetric tilt about [001]", "what_changes": "the tilt angle, which is 0° on (100)", "about": "These values are gathered from the members' own records, and the series may have further members that aren't given here. A pair of members is compared in the methods that have both. The methods disagree on it if two put it in opposite orders, each by more than any stated margin, and it's otherwise too close to tell if one is within that margin. Signs are counted likewise. A percentage is null where the mean size is within the margin. Agreement between methods doesn't show that they're right.", "quantities": [{"quantity": "the boundary's energy, in J/m²", "methods_and_checks": ["DFT at 0 K in the DFT code, on the lowest form that a search with potentials found, but for any that was set aside. r²SCAN relaxed it, and PBEsol and RPBE are single points, scaled to their own bulk volumes. The parted faces keep the boundary's repeat, with no larger reconstruction, and may keep part of the boundary. This sort missed its lab check, of clean boundaries in metals. The median of three of our higher-energy boundaries stood for a polycrystal. The energies were measured hot, and ours are at 0 K. Works of separation are unchecked."], "members": [{"member": "18.9°, Σ37 (610)[001] symmetric tilt boundary", "note": "Few or none of the search's random starts led straight to this form, so a lower one may well exist.", "r²SCAN": 0.378, "PBEsol": 0.535, "RPBE": 0.312}, {"member": "22.6°, Σ13 (510)[001] symmetric tilt boundary", "r²SCAN": 0.407, "PBEsol": 0.548, "RPBE": 0.342}, {"member": "28.1°, Σ17 (410)[001] symmetric tilt boundary", "r²SCAN": 0.421, "PBEsol": 0.566, "RPBE": 0.352}, {"member": "36.9°, Σ5 (310)[001] symmetric tilt boundary", "r²SCAN": 0.393, "PBEsol": 0.541, "RPBE": 0.33}, {"member": "43.6°, Σ29 (520)[001] symmetric tilt boundary", "note": "The grains are distorted even in their middles (an atom's neighbours lie up to 0.13 Å from their places), so the two boundaries interact. ", "r²SCAN": 0.416, "PBEsol": 0.571, "RPBE": 0.346}, {"member": "53.1°, Σ5 (210)[001] symmetric tilt boundary", "r²SCAN": 0.393, "PBEsol": 0.555, "RPBE": 0.324}, {"member": "61.9°, Σ17 (530)[001] symmetric tilt boundary", "r²SCAN": 0.416, "PBEsol": 0.54, "RPBE": 0.346}, {"member": "67.4°, Σ13 (320)[001] symmetric tilt boundary", "r²SCAN": 0.376, "PBEsol": 0.491, "RPBE": 0.313}, {"member": "73.7°, Σ25 (430)[001] symmetric tilt boundary", "note": "The grains are distorted even in their middles (an atom's neighbours lie up to 0.23 Å from their places), so the two boundaries interact. ", "r²SCAN": 0.291, "PBEsol": 0.398, "RPBE": 0.244}, {"member": "77.3°, Σ41 (540)[001] symmetric tilt boundary", "note": "The grains are distorted even in their middles (an atom's neighbours lie up to 0.24 Å from their places), so the two boundaries interact. ", "r²SCAN": 0.249, "PBEsol": 0.332, "RPBE": 0.211}], "agreement": {"margin": 0.02, "all methods": {"on_each_member's_sign": {"agree": 10, "disagree": 0}, "on_each_pair's_order": {"agree": 24, "disagree": 0, "too_close_to_tell": 21}}, "PBEsol against r²SCAN": {"on_each_member's_sign": {"agree": 10, "disagree": 0}, "on_each_pair's_order": {"agree": 25, "disagree": 0, "too_close_to_tell": 20}, "mean_difference": 0.134, "mean_absolute_difference_as_percent_of_the_mean_size": 35.7, "mean_absolute_difference_in_changes_between_members_as_percent_of_their_mean_size": 49.3}, "RPBE against r²SCAN": {"on_each_member's_sign": {"agree": 10, "disagree": 0}, "on_each_pair's_order": {"agree": 29, "disagree": 0, "too_close_to_tell": 16}, "mean_difference": -0.062, "mean_absolute_difference_as_percent_of_the_mean_size": 16.6, "mean_absolute_difference_in_changes_between_members_as_percent_of_their_mean_size": 18.4}}}, {"quantity": "the work of separation, in J/m²", "methods_and_checks": ["DFT at 0 K in the DFT code, on the lowest form that a search with potentials found, but for any that was set aside. r²SCAN relaxed it, and PBEsol and RPBE are single points, scaled to their own bulk volumes. The parted faces keep the boundary's repeat, with no larger reconstruction, and may keep part of the boundary. This sort missed its lab check, of clean boundaries in metals. The median of three of our higher-energy boundaries stood for a polycrystal. The energies were measured hot, and ours are at 0 K. Works of separation are unchecked."], "members": [{"member": "18.9°, Σ37 (610)[001] symmetric tilt boundary", "note": "Few or none of the search's random starts led straight to this form, so a lower one may well exist.", "r²SCAN": 1.71, "PBEsol": 1.94, "RPBE": 0.99}, {"member": "22.6°, Σ13 (510)[001] symmetric tilt boundary", "r²SCAN": 1.76, "PBEsol": 1.93, "RPBE": 1.02}, {"member": "28.1°, Σ17 (410)[001] symmetric tilt boundary", "r²SCAN": 1.73, "PBEsol": 1.92, "RPBE": 1.0}, {"member": "36.9°, Σ5 (310)[001] symmetric tilt boundary", "r²SCAN": 1.78, "PBEsol": 2.0, "RPBE": 1.02}, {"member": "43.6°, Σ29 (520)[001] symmetric tilt boundary", "note": "The grains are distorted even in their middles (an atom's neighbours lie up to 0.13 Å from their places), so the two boundaries interact. ", "r²SCAN": 1.69, "PBEsol": 1.94, "RPBE": 0.94}, {"member": "53.1°, Σ5 (210)[001] symmetric tilt boundary", "r²SCAN": 1.65, "PBEsol": 1.88, "RPBE": 0.92}, {"member": "61.9°, Σ17 (530)[001] symmetric tilt boundary", "r²SCAN": 1.82, "PBEsol": 2.03, "RPBE": 1.06}, {"member": "67.4°, Σ13 (320)[001] symmetric tilt boundary", "r²SCAN": 1.88, "PBEsol": 2.1, "RPBE": 1.11}, {"member": "73.7°, Σ25 (430)[001] symmetric tilt boundary", "note": "The grains are distorted even in their middles (an atom's neighbours lie up to 0.23 Å from their places), so the two boundaries interact. ", "r²SCAN": 1.87, "PBEsol": 2.12, "RPBE": 1.09}, {"member": "77.3°, Σ41 (540)[001] symmetric tilt boundary", "note": "The grains are distorted even in their middles (an atom's neighbours lie up to 0.24 Å from their places), so the two boundaries interact. ", "r²SCAN": 1.9, "PBEsol": 2.16, "RPBE": 1.12}], "agreement": {"margin": 0.04, "all methods": {"on_each_member's_sign": {"agree": 10, "disagree": 0}, "on_each_pair's_order": {"agree": 28, "disagree": 0, "too_close_to_tell": 17}}, "PBEsol against r²SCAN": {"on_each_member's_sign": {"agree": 10, "disagree": 0}, "on_each_pair's_order": {"agree": 32, "disagree": 0, "too_close_to_tell": 13}, "mean_difference": 0.223, "mean_absolute_difference_as_percent_of_the_mean_size": 12.5, "mean_absolute_difference_in_changes_between_members_as_percent_of_their_mean_size": 31.5}, "RPBE against r²SCAN": {"on_each_member's_sign": {"agree": 10, "disagree": 0}, "on_each_pair's_order": {"agree": 30, "disagree": 0, "too_close_to_tell": 15}, "mean_difference": -0.752, "mean_absolute_difference_as_percent_of_the_mean_size": 42.3, "mean_absolute_difference_in_changes_between_members_as_percent_of_their_mean_size": 24.8}}}, {"quantity": "the excess volume, in Å³/Å²", "methods_and_checks": ["DFT at 0 K in the DFT code, on the lowest form that a search with potentials found, but for any that was set aside. r²SCAN relaxed it, and PBEsol and RPBE are single points, scaled to their own bulk volumes. The parted faces keep the boundary's repeat, with no larger reconstruction, and may keep part of the boundary. This sort missed its lab check, of clean boundaries in metals. The median of three of our higher-energy boundaries stood for a polycrystal. The energies were measured hot, and ours are at 0 K. Works of separation are unchecked."], "members": [{"member": "18.9°, Σ37 (610)[001] symmetric tilt boundary", "note": "Few or none of the search's random starts led straight to this form, so a lower one may well exist.", "r²SCAN": 0.35}, {"member": "22.6°, Σ13 (510)[001] symmetric tilt boundary", "r²SCAN": 0.32}, {"member": "28.1°, Σ17 (410)[001] symmetric tilt boundary", "r²SCAN": 0.34}, {"member": "36.9°, Σ5 (310)[001] symmetric tilt boundary", "r²SCAN": 0.33}, {"member": "43.6°, Σ29 (520)[001] symmetric tilt boundary", "note": "The grains are distorted even in their middles (an atom's neighbours lie up to 0.13 Å from their places), so the two boundaries interact. ", "r²SCAN": 0.36}, {"member": "53.1°, Σ5 (210)[001] symmetric tilt boundary", "r²SCAN": 0.35}, {"member": "61.9°, Σ17 (530)[001] symmetric tilt boundary", "r²SCAN": 0.31}, {"member": "67.4°, Σ13 (320)[001] symmetric tilt boundary", "r²SCAN": 0.27}, {"member": "73.7°, Σ25 (430)[001] symmetric tilt boundary", "note": "The grains are distorted even in their middles (an atom's neighbours lie up to 0.23 Å from their places), so the two boundaries interact. ", "r²SCAN": 0.26}, {"member": "77.3°, Σ41 (540)[001] symmetric tilt boundary", "note": "The grains are distorted even in their middles (an atom's neighbours lie up to 0.24 Å from their places), so the two boundaries interact. ", "r²SCAN": 0.18}]}]}